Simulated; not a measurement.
{"material": "amorphous SiO₂/largely crystalline HfO₂ with an oxide layer of 75% Pb and 25% Cs", "family": "dipole layers between amorphous silica and largely crystalline hafnia", "design": {"dopant": "Cs", "codopant": "Pb", "share": 75}, "added_cations_1e14_per_cm2": {"Cs": 1.81, "Pb": 5.44}, "method": "Learned potentials made this structure. NEP89 quenched the two films, and PET-MAD relaxed them, and then, with every mass set to 25 u, melted the middle of the stack at 5000 K, held it at 3200 K for 4.5 ps, cooled it to 1400 K in 9 ps and then to 100 K, and relaxed it. r²SCAN at 500 eV (PAW, Γ point, dipole correction) then relaxed it for up to 12 steps, towards 0.12 eV/Å. Atoms tagged 0 stayed where the potentials put them, and those tagged 2 moved as one body. The undoped stacks' and crystalline oxides' values were calculated beforehand in the DFT code, with the same PAW files. A threshold shift is the vacuum step of a blank, which is the same stack with a layer of HfO₂, less this stack's.", "check_against_measurements": "This method missed its check: for six elements, differences between mean shifts were 0.32 V off, where 0.25 was allowed and predicting no change gives 0.44. That supports a large change's direction, and not its size. The other quantities are unchecked. No measured shift was compared for Cs. No measured shift was compared for Pb.", "limits": "There is no silicon channel, gate metal or fixed charge, and the layer was put at the interface by hand. The potentials have no explicit long-range electrostatics. PET-MAD's energies favour large dipoles more than r²SCAN's do, so it probably exaggerates differences between layers. The slab's free faces can set its gap. The melt's height is fixed by an assumed volume for each oxide, which the added thickness mostly repeats.", "note": "This is one small glass. Its step scatters from glass to glass by 0.6 to 1.2 V, depending on the layer, so only the mean of many is a prediction. A state's shares are as the DFT code divides it among the atoms, and another division would give other shares.", "zero_of_the_shifts": "The blank only adds HfO₂ to HfO₂, which should shift nothing, yet its vacuum step lies 0.26 ± 0.05 V from that of the stack with no layer, for an unknown cause. So the zero of these shifts is unsure by about that much, and those from the blank were mostly more negative than the measured ones.", "threshold_shift_of_all_cells_V": {"mean": -1.32, "standard_error": 0.08, "cells": 127, "mean_from_the_stack_with_no_layer": -1.052}, "r2SCAN": {"vacuum_step_hafnia_less_silica_eV": -0.545, "slab_gap_eV": 2.818, "highest_filled_state_shares": {"O": 0.76, "Si": 0.0, "Hf": 0.05, "Pb": 0.19, "Cs": 0.01}, "lowest_empty_state_shares": {"O": 0.39, "Si": 0.03, "Hf": 0.0, "Pb": 0.58, "Cs": 0.0}, "threshold_shift_V": -1.277, "largest_force_left_eV_per_angstrom": 0.084, "dopants": {"Cs": {"effective_coordination_number": 5.15, "oxygen_bond_angstrom": 3.128, "share_of_its_oxygens_on_Si": 0.58, "share_of_its_oxygens_on_Hf": 0.42}, "Pb": {"effective_coordination_number": 3.32, "oxygen_bond_angstrom": 2.329, "share_of_its_oxygens_on_Si": 0.36, "share_of_its_oxygens_on_Hf": 0.68}}, "Si_O_Si_bridges": 46, "oxygens_on_one_Si": 5, "O_O_bonds": 0}, "structure_from_the_learned_potentials": {"cell_angstrom": [10.5, 10.5, 30.0], "elements": "O O Si O O O O O O Si Si Si Si O O Si O Si O O O Si Si O O Si O O Si O O O O Si O Si Si O O Si O O O O O O O O Si O O O Si O O O O Si Si Si Si O Si Si O O O O O Si O O Hf O O Hf O Hf Hf O O O Hf Hf O O Hf O Hf O Hf O O O Hf O Hf O O O O O Hf O O O O O O O O O O O O O O O O Hf O O Hf Hf O O O Hf O O Hf Hf O O O Hf O O Hf Hf O Hf Hf Hf O Pb Pb Pb Pb Cs Pb O Pb Cs O O O O O", "tags": "110010010100100011101110111010101001111001101001011001010110000100111010212121212121211122222212111112212222111211112111111211222211222212212122111111111111111", "positions_angstrom": [[10.48, 2.698, 12.707], [4.361, 8.596, 9.924], [0.344, 5.976, 6.266], [9.718, 9.804, 5.454], [5.303, 1.594, 10.018], [4.152, 6.838, 7.953], [7.251, 0.693, 5.339], [9.13, 3.932, 10.851], [0.529, 8.757, 7.573], [8.434, 10.316, 10.801], [0.458, 9.596, 8.945], [3.5, 6.407, 6.526], [5.748, 6.033, 12.647], [6.832, 5.11, 6.816], [0.654, 3.058, 7.998], [5.507, 4.121, 6.684], [7.118, 10.166, 9.798], [9.327, 7.778, 12.39], [7.864, 5.551, 9.219], [6.113, 8.684, 7.958], [2.989, 2.016, 8.741], [4.37, 2.713, 9.297], [8.215, 5.291, 10.775], [4.323, 5.068, 6.069], [0.485, 7.935, 12.141], [1.525, 9.186, 11.748], [6.093, 6.297, 14.158], [5.189, 3.599, 8.192], [1.375, 2.006, 8.942], [5.562, 2.706, 5.812], [6.904, 5.317, 11.704], [8.28, 10.356, 7.542], [7.258, 0.791, 11.896], [6.818, 10.139, 8.225], [4.544, 0.043, 5.422], [1.267, 3.457, 13.459], [4.086, 3.493, 12.136], [4.894, 10.203, 11.931], [9.562, 9.435, 9.777], [5.759, 1.071, 5.976], [3.595, 9.379, 7.573], [5.381, 7.485, 11.99], [9.346, 1.207, 10.783], [9.48, 6.137, 7.196], [3.903, 3.685, 10.522], [8.721, 3.647, 7.546], [3.735, 7.748, 5.564], [1.585, 9.251, 10.102], [0.486, 8.895, 5.939], [0.976, 2.632, 10.398], [9.193, 6.511, 11.284], [1.92, 6.02, 6.744], [4.563, 8.34, 8.377], [8.562, 9.159, 12.019], [1.916, 9.595, 5.494], [4.492, 4.982, 12.63], [0.292, 7.362, 5.37], [4.446, 8.702, 11.513], [5.734, 1.068, 11.506], [8.717, 0.44, 6.07], [3.476, 9.358, 5.944], [0.119, 4.393, 5.787], [10.071, 3.192, 6.781], [10.028, 2.584, 11.156], [9.642, 1.796, 6.069], [0.574, 0.648, 8.569], [2.956, 8.456, 12.133], [1.188, 10.434, 12.649], [5.167, 2.307, 12.466], [8.234, 5.179, 7.683], [9.051, 7.318, 13.87], [5.866, 0.78, 7.572], [6.654, 5.918, 23.135], [6.617, 8.572, 20.348], [4.905, 7.032, 22.844], [8.406, 3.819, 17.35], [6.652, 4.545, 24.607], [4.775, 4.398, 20.462], [1.406, 3.255, 24.235], [3.034, 0.482, 21.032], [3.156, 4.546, 24.606], [6.667, 0.62, 20.948], [8.405, 8.505, 24.23], [4.976, 9.707, 20.495], [1.407, 9.76, 22.648], [3.226, 5.793, 20.994], [8.251, 9.648, 20.508], [5.267, 2.866, 19.35], [3.154, 5.918, 23.132], [3.154, 9.795, 24.607], [10.155, 0.672, 23.131], [10.155, 4.548, 24.607], [3.155, 2.105, 24.661], [6.655, 7.355, 24.66], [1.267, 9.096, 20.609], [1.406, 4.509, 22.651], [1.168, 3.727, 16.867], [1.645, 5.125, 18.504], [6.912, 2.255, 17.047], [8.429, 0.125, 18.712], [10.086, 4.889, 16.636], [8.403, 4.51, 22.652], [8.405, 3.254, 24.234], [8.118, 2.881, 19.29], [10.155, 2.107, 24.659], [3.154, 7.354, 24.657], [4.905, 1.783, 22.844], [10.155, 7.358, 24.658], [10.436, 0.492, 20.995], [1.331, 7.183, 19.809], [10.062, 5.714, 21.082], [8.403, 9.759, 22.647], [1.388, 10.252, 18.985], [9.839, 8.522, 20.266], [3.423, 8.482, 20.166], [5.125, 0.05, 18.689], [8.404, 7.034, 22.843], [3.126, 8.007, 17.364], [9.721, 2.306, 16.848], [6.618, 1.534, 18.847], [8.644, 5.332, 18.806], [4.631, 5.504, 18.75], [10.258, 0.721, 17.886], [6.654, 0.669, 23.134], [1.374, 2.127, 18.265], [2.803, 3.327, 20.545], [10.154, 9.798, 24.6], [1.406, 8.505, 24.231], [4.904, 9.756, 22.65], [1.406, 1.786, 22.844], [8.564, 4.374, 20.548], [1.55, 1.789, 20.294], [4.906, 4.507, 22.649], [6.656, 2.105, 24.66], [6.655, 9.796, 24.606], [4.905, 8.502, 24.233], [0.366, 10.227, 16.363], [8.404, 1.786, 22.843], [3.154, 0.669, 23.135], [1.354, 4.902, 20.507], [1.404, 7.035, 22.842], [3.145, 6.857, 18.922], [10.154, 5.92, 23.135], [4.906, 3.254, 24.233], [7.19, 4.926, 16.284], [10.324, 0.733, 14.319], [7.526, 6.978, 15.563], [4.897, 4.134, 16.806], [1.149, 5.837, 11.142], [6.537, 0.428, 14.824], [10.1, 6.9, 18.264], [1.054, 5.028, 13.137], [3.07, 10.188, 17.352], [1.618, 7.175, 15.003], [1.092, 2.756, 14.91], [0.096, 3.275, 20.464], [2.759, 4.51, 16.107], [6.66, 5.108, 20.956], [2.703, 3.041, 12.821]]}, "structure_after_r2SCAN": {"cell_angstrom": [10.5, 10.5, 30.0], "elements": "O O Si O O O O O O Si Si Si Si O O Si O Si O O O Si Si O O Si O O Si O O O O Si O Si Si O O Si O O O O O O O O Si O O O Si O O O O Si Si Si Si O Si Si O O O O O Si O O Hf O O Hf O Hf Hf O O O Hf Hf O O Hf O Hf O Hf O O O Hf O Hf O O O O O Hf O O O O O O O O O O O O O O O O Hf O O Hf Hf O O O Hf O O Hf Hf O O O Hf O O Hf Hf O Hf Hf Hf O Pb Pb Pb Pb Cs Pb O Pb Cs O O O O O", "tags": "110010010100100011101110111010101001111001101001011001010110000100111010212121212121211122222212111112212222111211112111111211222211222212212122111111111111111", "positions_angstrom": [[10.545, 2.692, 12.744], [4.421, 8.522, 9.939], [0.344, 5.976, 6.266], [9.718, 9.804, 5.454], [5.281, 1.538, 9.998], [4.152, 6.838, 7.953], [7.251, 0.693, 5.339], [9.162, 3.898, 10.878], [0.529, 8.757, 7.573], [8.456, 10.299, 10.815], [0.458, 9.596, 8.945], [3.5, 6.407, 6.526], [5.835, 5.987, 12.718], [6.832, 5.11, 6.816], [0.654, 3.058, 7.998], [5.507, 4.121, 6.684], [7.142, 10.149, 9.79], [9.393, 7.758, 12.379], [7.898, 5.521, 9.232], [6.113, 8.684, 7.958], [2.989, 2.037, 8.741], [4.386, 2.7, 9.296], [8.267, 5.266, 10.79], [4.323, 5.068, 6.069], [0.54, 7.929, 12.119], [1.591, 9.162, 11.72], [6.215, 6.183, 14.235], [5.189, 3.599, 8.192], [1.375, 2.007, 8.948], [5.562, 2.706, 5.812], [6.964, 5.301, 11.727], [8.28, 10.356, 7.542], [7.286, 0.766, 11.865], [6.818, 10.139, 8.225], [4.544, 0.043, 5.422], [1.383, 3.421, 13.421], [4.171, 3.481, 12.112], [4.938, 10.155, 11.923], [9.569, 9.424, 9.768], [5.759, 1.071, 5.976], [3.595, 9.379, 7.573], [5.436, 7.452, 12.089], [9.4, 1.172, 10.832], [9.48, 6.137, 7.196], [4.006, 3.717, 10.503], [8.721, 3.647, 7.546], [3.735, 7.748, 5.564], [1.611, 9.232, 10.071], [0.486, 8.895, 5.939], [0.989, 2.624, 10.403], [9.256, 6.483, 11.282], [1.92, 6.02, 6.744], [4.563, 8.34, 8.377], [8.597, 9.123, 12.014], [1.916, 9.595, 5.494], [4.566, 4.948, 12.665], [0.292, 7.362, 5.37], [4.508, 8.642, 11.529], [5.754, 1.026, 11.482], [8.717, 0.44, 6.07], [3.476, 9.358, 5.944], [0.119, 4.393, 5.787], [10.071, 3.192, 6.781], [10.064, 2.558, 11.204], [9.642, 1.796, 6.069], [0.574, 0.648, 8.569], [3.001, 8.384, 12.097], [1.32, 10.431, 12.606], [5.238, 2.283, 12.439], [8.234, 5.179, 7.683], [9.148, 7.286, 13.858], [5.866, 0.78, 7.572], [7.342, 5.849, 23.064], [7.276, 8.51, 20.257], [5.593, 6.963, 22.773], [9.036, 3.813, 17.298], [7.341, 4.476, 24.536], [5.458, 4.36, 20.388], [2.095, 3.186, 24.164], [3.716, 0.404, 20.955], [3.844, 4.477, 24.535], [7.338, 0.55, 20.878], [9.094, 8.436, 24.16], [5.641, 9.657, 20.42], [2.096, 9.691, 22.578], [3.908, 5.746, 20.915], [8.906, 9.568, 20.452], [5.944, 2.812, 19.304], [3.842, 5.849, 23.062], [3.843, 9.726, 24.536], [10.843, 0.603, 23.06], [10.843, 4.479, 24.537], [3.843, 2.036, 24.591], [7.343, 7.286, 24.589], [1.964, 9.037, 20.54], [2.095, 4.44, 22.58], [1.776, 3.632, 16.84], [2.326, 5.07, 18.42], [7.574, 2.197, 16.978], [9.075, 0.075, 18.677], [10.718, 4.835, 16.598], [9.091, 4.441, 22.581], [9.094, 3.185, 24.164], [8.744, 2.863, 19.245], [10.843, 2.038, 24.588], [3.842, 7.285, 24.587], [5.593, 1.714, 22.774], [10.843, 7.289, 24.588], [11.148, 0.439, 20.91], [1.997, 7.118, 19.741], [10.742, 5.66, 21.011], [9.092, 9.69, 22.576], [2.077, 10.137, 18.883], [10.516, 8.481, 20.185], [4.106, 8.421, 20.069], [5.771, 0.004, 18.607], [9.093, 6.965, 22.773], [3.781, 7.936, 17.273], [10.366, 2.257, 16.946], [7.294, 1.479, 18.778], [9.281, 5.322, 18.744], [5.297, 5.443, 18.657], [10.918, 0.626, 17.888], [7.343, 0.6, 23.064], [2.09, 2.024, 18.2], [3.498, 3.279, 20.49], [10.842, 9.729, 24.53], [2.094, 8.436, 24.16], [5.593, 9.687, 22.579], [2.095, 1.717, 22.773], [9.227, 4.352, 20.479], [2.251, 1.754, 20.228], [5.594, 4.438, 22.578], [7.344, 2.036, 24.59], [7.344, 9.727, 24.535], [5.594, 8.433, 24.162], [0.915, 10.159, 16.31], [9.093, 1.717, 22.772], [3.843, 0.6, 23.064], [2.033, 4.856, 20.433], [2.093, 6.966, 22.772], [3.805, 6.789, 18.835], [10.842, 5.851, 23.064], [5.594, 3.185, 24.162], [7.766, 4.875, 16.216], [10.629, 0.693, 14.436], [7.728, 6.95, 15.576], [5.506, 4.005, 16.768], [1.228, 5.821, 11.16], [6.774, 0.471, 14.756], [10.742, 6.896, 18.197], [1.177, 5.004, 13.142], [3.738, 10.121, 17.278], [2.189, 7.062, 14.936], [1.384, 2.718, 14.868], [0.785, 3.228, 20.352], [3.363, 4.29, 15.986], [7.336, 5.083, 20.896], [2.756, 2.994, 12.673]]}, "run_times": ["melt and quench of 2 cells with the learned potential PET-MAD, 64 runs (159 atoms): 3,173 to 6,071 s each on 4 vCPUs (AMD EPYC).", "r²SCAN relaxation, 127 runs (159 atoms): 117 to 1,198 s each on 16 vCPUs (AMD EPYC, Intel Xeon).", "HSE06 single point, 4 runs (159 atoms): 474 to 796 s each on 16 vCPUs (AMD EPYC, Intel Xeon)."]}